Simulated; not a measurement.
{"formula": "TaAl12", "space_group": "Im-3", "property": "relaxed structure and formation energy", "method": {"name": "r²SCAN", "program": "dft", "known_error": "On alloys and other crystals with few anions or none in our tests, it missed measured formation enthalpies by 0.05 eV per atom and volumes by 1.5% on average. Its competing phases and elements may have used any of our builds. Put on one zero, their energies agreed within 0.13 meV per atom in nine of ten, but about one magnetic run in fifty ended in another state."}, "notes": ["A learned potential took the relaxation's first steps, and DFT finished it. No distortion of lower symmetry was looked for, except any that an order of spins or orbitals brings, so the crystal may be unstable against one.", "The values with spin–orbit coupling rest on a further run, with no atom moved. All the others leave it out.", "The hull is built from a list of measured and predicted phases of these elements, in the same method. Most of those were relaxed by a learned potential and then loosely by DFT, which in a few left the potential's cell as it was.", "In our tests the cohesive energies of 22 transition metals missed by 0.4 eV per atom on average, and a compound carries its elements' errors in proportion.", "The states at the Fermi level are averaged over about 0.1 eV.", "The formation energy is relative to bcc Ta and fcc Al.", "Our list of phases has no other structure of this formula, so none was compared."], "values": {"formation_energy_eV_per_atom": -0.042, "energy_above_hull_meV_per_atom": 72, "cohesive_energy_eV_per_atom": 3.97, "band_gap_eV": 0.0, "states_at_fermi_level_per_eV_per_atom": 0.56, "unenhanced_sommerfeld_coefficient_mJ_per_K2_per_mol_of_atoms": 1.33, "density_g_per_cm3": 3.79, "volume_Å3_per_atom": 17.03, "magnetic_order": "none", "formation_energy_with_spin_orbit_eV_per_atom": -0.042, "band_gap_with_spin_orbit_eV": 0.0, "states_at_fermi_level_with_spin_orbit_per_eV_per_atom": 0.53, "dimensions_of_bonding": 3, "is_polar": false, "nearest_neighbours_Å": {"Ta–Al": 2.75}, "neighbours": {"Ta": "12 Al at 2.75 Å [icosahedron]", "Al": "1 Ta at 2.75 Å and 10 Al at 2.79 to 2.94 Å"}, "lowest_mixture_of_other_formulas": [{"formula": "Al", "share_of_atoms": 0.692}, {"formula": "TaAl3", "space_group": "I4/mmm", "share_of_atoms": 0.308, "formation_energy_eV_per_atom": -0.369, "structure_is_from": "the Materials Project"}], "energy_above_that_mixture_meV_per_atom": 72}, "structure": {"cell": {"a": 7.621}, "sites": [["Ta", "2a", 0, 0, 0], ["Al", "24g", 0, 0.1889, 0.3074]], "relaxed_in": "r²SCAN", "before_relaxation": {"source": "a calculated one, made by putting other elements into a structure from the Materials Project or the Crystallography Open Database and relaxing it with the learned potential PET-OMat", "space_group": "Im-3", "cell": {"a": 7.668}, "sites": [["Ta", "2a", 0, 0, 0], ["Al", "24g", 0, 0.1874, 0.3087]]}}, "notes_on_the_results": {"notes": ["No lower state came from starting with parallel or opposed spins."]}, "run_times": {"relaxation_and_ground_state": ["The learned potential PET-MAD, first guess at the structure, which DFT may not use (13 atoms): 15 s on 4 vCPUs (Intel Xeon).", "r²SCAN single point, 5 runs (13 atoms): from 6 s (6×6×6 k-mesh, light settings) to 11 s (8×8×8 k-mesh) on 4 vCPUs (AMD EPYC), summing to 41 s.", "r²SCAN single point, 2 runs (26 atoms, 108 k-points, spin-polarised, light settings): 6 to 9 s each on 16 vCPUs (AMD EPYC).", "r²SCAN relaxation (13 atoms, 6×6×6 k-mesh, 4 steps): 7 s on 16 vCPUs (AMD EPYC).", "r²SCAN single point with band energies (13 atoms, 6×6×6 k-mesh, bands at 57 k-points): 9 s on 4 vCPUs (AMD EPYC).", "r²SCAN single point with density of states (13 atoms, 5×5×5 k-mesh, 10×10×10 k-mesh for the density of states): 7 s on 16 vCPUs (AMD EPYC).", "r²SCAN+SOC single point with density of states (13 atoms, 5×5×5 k-mesh, 10×10×10 k-mesh for the density of states): 13 s on 16 vCPUs (AMD EPYC).", "Together these used 16 vCPU-minutes."]}}